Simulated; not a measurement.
{"formula": "AcGaAlH", "space_group": "P3m1", "property": "effective masses", "method": {"name": "r²SCAN without spin–orbit coupling or phonons, as the bare bands' conductivity masses, averaged over each edge's carriers at 300 K", "program": "The DFT code and BoltzTraP2 26.3.1", "known_error": "In our tests against HSE06 with spin–orbit coupling, r²SCAN's mean masses were 8% off for the electrons of 12 semiconductors and 13% off for the holes of nine, which were mostly too light."}, "notes": ["A carrier's mass is the harmonic mean over directions.", "The distance to the next band is the least at one k-point, among the states within 0.1 eV of the edge.", "Spin–orbit coupling on its heavy atoms can change the masses markedly.", "Spin–orbit coupling splits a degenerate valence top, and can make the holes' density-of-states mass lighter."], "caution": "The crystal's structure or ground state is in some doubt; see the notes after the results.", "values": {"electron_mass_mₑ": 0.34, "electron_masses_by_direction_mₑ": {"in the ab plane": 0.66, "along c": 0.17}, "electron_density_of_states_mass_mₑ": 0.67, "effective_density_of_conduction_states_at_300_K_per_cm3": 1.4e+19, "conduction_bottom_at": "K", "distance_to_the_next_conduction_band_eV": 1.53, "hole_mass_mₑ": 0.16, "hole_masses_by_direction_mₑ": {"in the ab plane": 0.12, "along c": 0.48}, "hole_density_of_states_mass_mₑ": 0.28, "effective_density_of_valence_states_at_300_K_per_cm3": 3.7e+18, "valence_top_at": "A", "distance_to_the_next_valence_band_eV": 0.0}, "structure": {"cell": {"a": 4.402, "c": 4.746}, "sites": [["Ac", "1a", 0, 0, 0], ["Ga", "1b", "1/3", "2/3", 0.4674], ["Al", "1c", "2/3", "1/3", 0.5178], ["H", "1c", "2/3", "1/3", 0.8989]], "relaxed_in": "r²SCAN", "starting_structure": "a calculated one from the Alexandria database"}, "ground_state": {"method": "r²SCAN", "program": "dft", "energy_above_hull_meV_per_atom": 0, "magnetic_order": "none"}, "notes_on_the_results": {"notes": ["Two bands meet at the valence top, to within 5 meV.", "The remaining notes are on the crystal's structure and ground state.", "In r²SCAN, a gap as narrow as this crystal's is often half the real one, or less."]}, "run_times": {"this_property": ["r²SCAN single point with band energies, 5 runs (4 atoms, 336 k-points): from 7 s (bands at 102 k-points) to 21 s (bands at 320 k-points) on 4 vCPUs, summing to 69 s.", "BoltzTraP2, band interpolation and Boltzmann transport (4 atoms, 4 bands, 590 irreducible k-points): 10 s on 4 vCPUs (Intel Xeon).", "Together these used 5.3 vCPU-minutes."]}}